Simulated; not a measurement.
{"formula": "C6H11N3", "space_group": "C2/c", "property": "relaxed structure and formation energy", "method": {"name": "r²SCAN+rVV10", "program": "dft", "known_error": "On molecular and organic crystals with hydrogen in our tests, none with a Hubbard U, it put 14 formation energies 0.1 eV per atom below their measured enthalpies, and made volumes 5% too small, on average. Its competing phases and elements may have used any of our builds. Put on one zero, their energies agreed within 0.13 meV per atom in nine of ten, but about one magnetic run in fifty ended in another state."}, "notes": ["The hull is built from a list of measured and predicted phases of these elements, in the same method. Most of those were relaxed by a learned potential and then loosely by DFT, which in a few left the potential's cell as it was.", "The formation energy leaves out zero-point energy, which matters with so much hydrogen, and in our tests those of compounds rich in N–H bonds lay 0.06 to 0.19 eV per atom below their measured enthalpies.", "The cohesive energy is relative to free atoms, and not to free molecules.", "An organic compound can lie far above the hull and still keep, since its bonds change only over high barriers.", "The groups are judged by their atoms' distances, and leave out bonds to metals.", "A label such as C1 counts that element's sites, in the structure's order.", "The formation energy is relative to graphite, H₂ molecules and N₂ molecules.", "Our list of phases has no other structure of this formula, so none was compared.", "In a crystal of molecules, the gap in r²SCAN+rVV10 was typically 35 to 45% narrower than by G₀W₀ in our tests."], "structure": {"cell": {"a": 18.629, "b": 7.373, "c": 9.602, "beta": 101.21}, "sites": [["C", "8f", 0.049, 0.2235, 0.0972], ["C", "8f", 0.0766, 0.3555, -0.0039], ["C", "8f", 0.1001, 0.0807, 0.6864], ["C", "8f", 0.1586, 0.1373, 0.0509], ["C", "8f", 0.1558, 0.2173, 0.6544], ["C", "8f", 0.2286, 0.1232, 0.6586], ["H", "8f", 0.0089, 0.1883, 0.4318], ["H", "8f", 0.0447, 0.3409, 0.8872], ["H", "8f", 0.0459, 0.1421, 0.6764], ["H", "8f", 0.0605, 0.2759, 0.207], ["H", "8f", 0.072, 0.4965, 0.0274], ["H", "8f", 0.1162, 0.0299, 0.7958], ["H", "8f", 0.137, 0.2745, 0.5484], ["H", "8f", 0.1619, 0.3268, 0.7321], ["H", "8f", 0.2321, 0.2841, 0.3751], ["H", "8f", 0.2481, 0.4186, 0.2321], ["H", "8f", 0.2653, 0.0922, 0.0396], ["N", "8f", 0.0951, 0.067, 0.0851], ["N", "8f", 0.1529, 0.3031, 0.002], ["N", "8f", 0.2185, 0.0318, 0.0621]], "relaxed_in": "r²SCAN+rVV10", "before_relaxation": {"source": "a measured one from the Crystallography Open Database", "space_group": "C2/c", "cell": {"a": 18.67, "b": 7.6, "c": 10.008, "beta": 103.19}, "sites": [["C", "8f", 0.0524, 0.2298, 0.0984], ["C", "8f", 0.0779, 0.3512, 0.0002], ["C", "8f", 0.1049, 0.0623, 0.6883], ["C", "8f", 0.1593, 0.1374, 0.0501], ["C", "8f", 0.1587, 0.196, 0.6609], ["C", "8f", 0.2308, 0.1149, 0.655], ["H", "8f", 0.0009, 0.2048, 0.4311], ["H", "8f", 0.0458, 0.3409, 0.9071], ["H", "8f", 0.0567, 0.1187, 0.6846], ["H", "8f", 0.0636, 0.2775, 0.1929], ["H", "8f", 0.0775, 0.4749, 0.031], ["H", "8f", 0.1228, 0.0111, 0.7808], ["H", "8f", 0.1377, 0.2555, 0.5726], ["H", "8f", 0.1667, 0.2862, 0.7342], ["H", "8f", 0.2374, 0.2961, 0.3748], ["H", "8f", 0.244, 0.4277, 0.2528], ["H", "8f", 0.249, 0.0517, 0.005], ["N", "8f", 0.0972, 0.0727, 0.0867], ["N", "8f", 0.1533, 0.2948, 0.0006], ["N", "8f", 0.2182, 0.0321, 0.0581]]}}, "values": {"formation_energy_eV_per_atom": -0.11, "energy_above_hull_meV_per_atom": 141, "cohesive_energy_eV_per_atom": 4.43, "band_gap_eV": 4.39, "gap_is_direct": false, "least_direct_gap_eV": 4.41, "density_g_per_cm3": 1.29, "volume_Å3_per_atom": 8.09, "magnetic_order": "none", "covalent_groups_of_non_metals_per_formula_unit": {"C6H11N3": 1}, "dimensions_of_bonding": 0, "is_polar": false, "nearest_neighbours_Å": {"H–N": 1.04, "C–H": 1.09, "C–N": 1.31}, "neighbours": {"C1, C2, C3 and C6": "2 H at 1.09 to 1.10 Å (107 to 109° apart), 1 N at 1.45 to 1.46 Å and 1 C at 1.52 to 1.53 Å (N–C–C 100 to 110°)", "C4": "3 N (1 at 1.31, 1 at 1.35 and 1 at 1.39 Å)", "C5": "2 H at 1.09 Å (109° apart) and 2 C at 1.52 Å (C–C–C 110°)", "H1, H2, H3, H4, H5, H6, H7, H8, H9 and H10": "1 C at 1.09 to 1.10 Å", "H11": "1 N at 1.04 Å, facing 1 N at 1.82 Å (N–H···N 179°)", "N1": "3 C (1 at 1.39, 1 at 1.45 and 1 at 1.46 Å)", "N2": "2 C at 1.31 and 1.46 Å (106° apart)", "N3": "1 H at 1.04 Å and 2 C at 1.35 and 1.46 Å (C–N–C 120°)"}, "lowest_mixture_of_other_formulas": [{"formula": "NH3", "space_group": "P2_13", "share_of_atoms": 0.6, "formation_energy_eV_per_atom": -0.365, "structure_is_from": "the Materials Project"}, {"formula": "C", "share_of_atoms": 0.275}, {"formula": "CH4", "space_group": "I-43m", "share_of_atoms": 0.125, "formation_energy_eV_per_atom": -0.258, "structure_is_from": "the Materials Project"}], "energy_above_that_mixture_meV_per_atom": 141}, "measured": ["Measured at 193 K: a = 18.670 Å, b = 7.600 Å, c = 10.008 Å and β = 103.19° (Cotton et al., Inorganic Chemistry, 2006; COD 4332495). The relaxed volume is 6.4% smaller. In the measured cell, the relaxed fractional coordinates put every atom but H within 0.18 Å of its measured place, and every H within 0.51 Å. A measured place of H is often rough, above all where it was found with X-rays, which hardly see H and put it too near the atom that it is bonded to.", "Measured: volume 8.64 Å³/atom (193 K, diffraction)."], "notes_on_the_results": {"notes": ["DFT reaches this structure both by itself and after a learned potential has taken the relaxation's first steps. No distortion of lower symmetry was looked for, except any that an order of spins or orbitals brings, so the crystal may be unstable against one.", "Its volume ends 6% smaller than in the measured structure from which it began. The calculation leaves out thermal and zero-point expansion.", "The strongest bonds, judged by their lengths, form separate C₆H₁₁N₃ groups, and the shortest contact between those is H–N at 1.82 Å. Between atoms other than H it is N–N at 2.86 Å.", "The relaxed crystal is itself among the listed phases, and the Materials Project or the COD lists a sample in its space group.", "No moments survive from a start with parallel spins.", "The band gap is indirect, from the zone-boundary point k = (1, 0, 0) to a point near k = (0, 0.15, 0). The least direct gap lies at a point near k = (0, 0.2, 0). Here k is in the reciprocal axes of the conventional cell."]}, "run_times": {"relaxation_and_ground_state": ["The learned potential PET-MAD, first guess at the structure, which DFT may not use (80 atoms): 30 s on 4 vCPUs (AMD EPYC).", "r²SCAN+rVV10 single point, 2 runs (80 atoms, 15 k-points, spin-polarised): 19 s each on 16 vCPUs (Intel Xeon).", "r²SCAN+rVV10 relaxation, 4 runs (80 atoms): from 18 s (12 k-points, 10 steps) to 47 s (15 k-points, 15 steps) on 16 vCPUs, summing to 2.1 min.", "r²SCAN+rVV10 single point with band energies, 2 runs (80 atoms, 15 k-points): 11 s (bands at 16 k-points) and 33 s (bands at 51 k-points) on 16 vCPUs (Intel Xeon).", "Together these used 57 vCPU-minutes."]}}